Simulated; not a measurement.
{"formula": "Rb2KCaBr5", "space_group": "Immm", "property": "effective masses", "method": {"name": "r²SCAN+rVV10 without spin–orbit coupling or phonons, as the bare bands' conductivity masses, averaged over each edge's carriers at 300 K", "program": "The DFT code and BoltzTraP2 26.3.1", "known_error": "In our tests against HSE06 with spin–orbit coupling, r²SCAN's mean masses were 8% off for the electrons of 12 semiconductors and 13% off for the holes of nine, which were mostly too light."}, "notes": ["A carrier's mass is the harmonic mean over directions.", "The distance to the next band is the least at one k-point, among the states within 0.1 eV of the edge.", "Values are capped at 50 mₑ. A heavier mass is only rough, and the interpolation's noise can make it far too light.", "Coordinates of k are in the reciprocal axes of the conventional cell.", "The remaining notes are on the crystal's structure and ground state.", "The gap of a halide in r²SCAN+rVV10 is typically 25 to 35% too narrow, by our tests."], "caution": "Some of these results are doubtful; see the notes after them.", "structure": {"cell": {"a": 5.447, "b": 7.842, "c": 16.343}, "sites": [["Rb", "4i", 0, 0, 0.2946], ["K", "2b", 0, 0.5, 0.5], ["Ca", "2d", 0.5, 0, 0.5], ["Br", "2c", 0.5, 0.5, 0], ["Br", "8l", 0, 0.2457, 0.1262]], "relaxed_in": "r²SCAN+rVV10", "starting_structure": "a calculated one from the Alexandria database"}, "values": {"electron_mass_mₑ": 0.43, "electron_masses_by_direction_mₑ": {"along a": 0.41, "along c": 0.43, "along b": 0.46}, "electron_density_of_states_mass_mₑ": 0.43, "effective_density_of_conduction_states_at_300_K_per_cm3": 7e+18, "conduction_bottom_at": "Γ", "distance_to_the_next_conduction_band_eV": 1.09, "hole_mass_mₑ": 1.8, "hole_masses_by_direction_mₑ": {"along b": 0.62, "along c": 43, "along a": "over 50"}, "hole_density_of_states_mass_mₑ": 7.0, "effective_density_of_valence_states_at_300_K_per_cm3": 4.6e+20, "valence_top_at": "zone-boundary point k = (0, 0, 1)", "distance_to_the_next_valence_band_eV": 0.0}, "ground_state": {"method": "r²SCAN+rVV10", "program": "dft", "energy_above_hull_meV_per_atom": 77, "magnetic_order": "none"}, "notes_on_the_results": {"notes": ["Holes, whose edge lies at the zone-boundary point k = (0, 0, 1): 0.62 mₑ along b, 42.6 along c and 58 along a, with a harmonic mean of 1.83. Their density-of-states mass, with all bands and valleys, is 6.97 mₑ. At the edge's own wavevector, the next band lies 0.04 eV lower. Among the states within 0.1 eV of the edge, that vertical distance falls to zero.", "With spin–orbit coupling the valence top is at Γ, so the holes' masses may differ from these."]}, "run_times": {"this_property": ["r²SCAN+rVV10 single point with band energies (9 atoms, 24 k-points, bands at 31 k-points): 24 s on 4 vCPUs (Intel Xeon).", "r²SCAN+rVV10 single point with band energies, 5 runs (9 atoms, 24 k-points): from 7 s (bands at 205 k-points) to 17 s (bands at 320 k-points) on 16 vCPUs, summing to 55 s.", "BoltzTraP2, band interpolation and Boltzmann transport (9 atoms, 4 bands, 642 irreducible k-points): 9 s on 4 vCPUs (AMD EPYC).", "Together these used 17 vCPU-minutes."]}}